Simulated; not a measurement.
{"formula": "Nb3Mn8Ru", "space_group": "P3m1", "property": "orbital make-up of the electronic states", "method": {"name": "r²SCAN, with Löwdin's projections of the states", "program": "our DFT code", "known_error": "In our tests on 61 crystals, our DFT code and VASP agreed within 0.05 eV on a centre and 1 point on a share nine times in ten, but another choice of orbitals often changes a share by 10 to 60% of itself, and typically moves a centre by 0.1 eV, or by 0.3 for an early metal's d and 0.7 for a metal's p."}, "notes": ["Our DFT code projects the states on free atoms' orbitals, made orthogonal by Löwdin's method, and our own script averages over energy, so counts and shares are approximate.", "A shell's centre is the mean energy of the middle 80% of its filled states, over all its element's atoms, and its marks are the means around their 10% and 90% points. Its count includes its share of the bonds, so a formally empty shell has one too.", "Energies are from the Fermi level, and states are counted down to −12 eV, or −17 for Nb 4d. A shell may have gaps between its marks, so its centre is a mean and needn't be a level. Weight in a distant band can pull a mark far out, and the centre too.", "Densities of states are of both spins, and are converged to about 5%, except beside narrow peaks and in dips. Those at the Fermi level are averaged over about 0.1 eV, so beside a steep edge they take in its tail.", "The rest of the states lies in shells that aren't named, such as most elements' outer s, or in no orbital, as between the atoms. Most metals' empty p shells aren't projected on, so their neighbours' counts and shares take in part of that weight.", "The remaining notes are on the crystal's structure and ground state.", "r²SCAN can give a metal moments that are too large, or that the real one lacks, and can choose the wrong order.", "r²SCAN's large moments on Mn made several metals' volumes over 5% too large in our tests."], "caution": "The crystal's structure or ground state is in some doubt; see the notes after the results.", "values": {"filled_shells": {"Nb 4d": {"electrons_per_atom": 4.4, "centre_eV": -2.09, "lower_mark_eV": -4.5, "upper_mark_eV": -0.4}, "Mn 3d": {"electrons_per_atom": 5.7, "centre_eV": -2.96, "lower_mark_eV": -4.4, "upper_mark_eV": -1.0}, "Ru 4d": {"electrons_per_atom": 7.4, "centre_eV": -2.35, "lower_mark_eV": -4.3, "upper_mark_eV": -0.8}}, "states_at_the_fermi_level_per_eV_per_atom": 0.58, "mean_states_per_eV_per_atom_in_ranges_from_the_fermi_level": {"−1.5 to 0 eV": 0.98, "−0.3 to 0 eV": 0.7, "0 to 0.3 eV": 0.74, "0 to 1.5 eV": 1.06}, "shares_at_the_fermi_level_percent": {"Mn 3d": 49, "Nb 4d": 32, "Ru 4d": 8, "the rest": 11}, "states_at_the_fermi_level_per_eV_per_atom_of_its_element": {"Nb 4d": 0.73, "Mn 3d": 0.43, "Ru 4d": 0.56}}, "structure": {"cell": {"a": 4.994, "c": 7.948}, "sites": [["Nb", "1a", 0, 0, 0], ["Nb", "1a", 0, 0, 0.3614], ["Nb", "1b", "1/3", "2/3", 0.513], ["Mn", "1c", "2/3", "1/3", 0.4348], ["Mn", "1c", "2/3", "1/3", 0.9349], ["Mn", "3d", 0.4939, 0.5061, 0.1831], ["Mn", "3d", 0.8392, 0.1608, 0.688], ["Ru", "1b", "1/3", "2/3", 0.8686]], "relaxed_in": "r²SCAN", "starting_structure": "a calculated one from the Open Quantum Materials Database"}, "ground_state": {"method": "r²SCAN", "program": "our DFT code", "energy_above_hull_meV_per_atom": 49, "magnetic_order": "antiferromagnetic"}, "notes_on_the_results": {"notes": ["Within 1.5 eV of the Fermi level the density of states, per eV and atom and averaged over about 0.1 eV, is highest (1.36) at +0.60 eV. Within 1.5 eV of the Fermi level it is lowest (0.58) at the Fermi level.", "The remaining notes are on the crystal's structure and ground state.", "A non-collinear magnetic order, of which none was calculated, is likely to be lower.", "In its magnetic order, a distortion strains the crystal by up to 1.1% and shifts atoms by up to 0.08 Å, which is averaged out in the structure that is given."]}, "run_times": {"this_property": ["Our DFT code, r²SCAN single point with density of states (24 atoms, 140 k-points, 936-point k-mesh for the density of states, spin-polarised): 21 min on 16 vCPUs (AMD EPYC)."]}}